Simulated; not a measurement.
{"property": "capture of carriers at a defect's level", "host": "monoclinic ZrO₂", "formula": "ZrO2", "space_group": "P2_1/c", "defect": "Bi on a site of Zr", "symbol": "Bi_Zr", "level": "(0/-1)", "series": ["Capture at the levels of Bi_Zr in monoclinic ZrO₂", "Capture at the (0/-1) level of Bi_Zr in monoclinic ZrO₂, alone and with a neighbouring defect", "Capture at the (0/-1) level of defects on a site of Zr in monoclinic ZrO₂", "Capture at the (0/-1) level of Bi on a cation's site, in several hosts"], "method": "Every value is calculated by DFT, and not measured, in our plane-wave PAW DFT code. Each is under its method's name: the screened hybrid HSE06; DD-r²SCAN, which is r²SCAN with a share of 1/ε∞ = 0.206 of unscreened exact exchange; the middle-range hybrid HISS; or plain r²SCAN, whose gap is too narrow. The cell has 144 sites, on r²SCAN's lattice, with one mean-value k-point and smooth cutoffs centred on 510 eV (HSE06 and HISS) and 540 eV (DD-r²SCAN and r²SCAN). Each charge's start came from a search of many sites, shapes and spins in r²SCAN and HSE06. HSE06 relaxed those starts. To find two states that a downhill path joins, one charge's structure is then given the other charge and relaxed. Each method relaxed both states at those spins, and followed each along the line through the minima, with closed shells kept unpolarised. Lower electronic states were searched for at both minima's structures, and not at the other points. The points take a looser SCF tolerance than the default, which moved a test's energy by under 0.2 meV. Where the carrier leaves its orbital on the defect, the difference of the two curves is extended as a straight line. Levels have Kumagai and Oba's correction (Phys. Rev. B 89, 195205), and count from that method's own band edges. The ions beyond the cell are added, as a second vibration that a point charge displaces, to the relaxation energies, Huang–Rhys factors, light, barriers and cross-sections. Cross-sections follow Alkauskas, Yan and Van de Walle (Phys. Rev. B 90, 075202), on each method's anharmonic curves. All take HSE06's electron–phonon coupling with the bands within 26 meV of the edge, uncorrected for the cell's charge, and a point charge's Sommerfeld factor at HSE06's harmonic mean mass. That analysis is by our own code. There is no spin–orbit coupling, dispersion term, vibrational entropy or narrowing of the gap by vibrations.", "lab_check": {"result": "This kind missed most of the marks that were set before it was compared with measurements. Only its levels passed. The figures are HSE06's, mostly for Si, Ge and GaN, and no gate oxide or silicon nitride was checked.", "levels": "Passed in HSE06 and DD-r²SCAN, and missed in the other two. 55 of 57 were found, and missed by 0.13 eV on average (10% of the gap), and by up to 0.67. DD-r²SCAN's missed by 0.13, HISS's by 0.18 and r²SCAN's by 0.28. Differences within a host missed by 0.14 eV, which is 90% of their mean size, though those over 0.2 eV had the right sign in 93% of pairs. The only three in oxides (Ga₂O₃ and ZnO) were all about 0.4 eV too shallow (34 to 71% of their depth). HSE06's gaps of GaN and AlN are 8% too narrow, and the other hybrids' 5 to 16% too wide. Oxides' gaps may be further off.", "relaxation_energies": "Missed. 20 were too large by 0.17 eV on average (53% of the measured mean), as an offset and not a factor, and the other hybrids' were larger still. In GaN about 0.07 eV of that comes from how the measured ones are defined. Changes within a host were good to 28%, and those over 0.1 eV had the right sign in 96% of pairs. Ten phonon energies were 37% too low, largely as they leave out the ions beyond the cell.", "light": "Missed. All 16 energies were too low, by 0.45 eV on average (17%; DD-r²SCAN's missed by 12% and HISS's by 11%) and by up to 1.3 in ZnO, though changes over 0.2 eV within a host all had the right sign. Ten widths in GaN were within 11% on average, but their order was unreliable.", "cross_sections": "Missed badly. 30 of 44 got a value. The 16 that release under three times their relaxation energy were off by a median factor of 10, and by up to 10⁵. The other 14 were off by a median factor of about 6,000, and by up to 10¹⁰ or more, nearly all too low, as were all 7 at attractive centres.", "barriers": "Missed. The cross-sections' own had a value for only 11, which missed by 0.02 eV on average, or as much as their size. Of the 16 classical barriers on the curves, 8 were under 0.1 eV, and the rest were 0.12 to 2.3 eV. So a high barrier or a small cross-section here doesn't show that the real capture is slow."}, "known_error": "A random sample, of 69 levels of 25 defects, was repeated in HSE06 in a cell about twice as large, at one k-point. In gaps over 2 eV the levels moved by 0.3% of the gap on average, the relaxation energies by 1.5% of their mean and the barriers by 5% of theirs. In narrower gaps those were 1.3%, 7% and 27%, the last mostly in a few cases. Cross-sections typically moved under twofold, but at worst by over 10⁵ (in Ge). By the later, fuller set of those repeats, about one in nine distances between the minima, and one in seven Huang–Rhys factors, moved by 10% or more. Searching 26 crossings in all coordinates changed their barriers by about 20% of their mean, and lowered 5 by over 0.1 eV. In a small cell, VASP's HSE06 repeated 172 sums of the two relaxation energies to 0.3% of their mean in the wider gaps, and to 0.5% in the narrower. In one more it ended in another electronic state, and was 55% higher. A barrier that rests on an extended curve is rough. Searching 47 defects again, with three times the random moves, found a state that was over 0.1 eV lower at 5 of their 154 stable charges (3%), all in oxides.", "definitions": "Q is the mass-weighted distance along the straight line from the higher charge's minimum (x = 0) to the lower's (x = 1). A charge's relaxation energy is its energy at the other's structure above its own minimum. Its phonon energy is from the cell's curvature along Q about that minimum, and its Huang–Rhys factor counts the phonons in its relaxation. A barrier on the curves is the least classical energy at which the two states meet, with the carrier at its band's edge. Tunnelling or a crossing off the line can make a real activation energy far lower, and a repulsive centre's field adds to it. Marcus's is (released − λ)²/4λ, for the mean relaxation energy λ, where the two are within twofold. A capture is inverted if it releases more than the final charge's relaxation energy. Light's energies are vertical ones, between the level and that band's edge. They're given where they lie in the gap and both charges keep the carrier on the defect, and don't show that it glows. A width is at half height, for a Gaussian. It takes one vibration along the line for all those in the cell, and so is narrower than they would give wherever soft and stiff ones both take part. A cross-section is for direct capture by many phonons alone, into one final structure, and is the coefficient over √(3kT/m), with the density-of-states mass. It leaves out capture through excited or hydrogen-like states, other vibrations, Auger capture and light, so a real one can be far larger. The carrier is taken to be in its band, though many oxides trap holes by themselves. A host's atom between the sites, with an empty site beside it, has sometimes just swung aside by about 1 Å, with its bonds whole. A small v is a vacancy.", "notes_with_values_in_HSE06_unless_they_name_another_method": ["In this host HSE06 traps a hole with no defect, about 0.18 eV from its band's edge. So a defect binds one only by as much as its level is deeper than that.", "Some of these results are doubtful; see the notes after them."], "band_gap_eV": {"HSE06": 5.29, "DD-r²SCAN": 6.01, "HISS": 6.14, "r²SCAN": 4.15}, "level_above_valence_band_eV": {"HSE06": 1.85, "DD-r²SCAN": 2.23, "HISS": 2.33, "r²SCAN": 1.27}, "distance_between_the_minima_u½Å": {"HSE06": 1.35, "DD-r²SCAN": 1.4, "HISS": 1.46, "r²SCAN": 1.26}, "longest_move_of_an_atom_Å": {"HSE06": 0.13, "DD-r²SCAN": 0.13, "HISS": 0.15, "r²SCAN": 0.11}, "part_of_each_relaxation_energy_from_ions_beyond_the_cell_eV": 0.27, "states": [{"charge": 0, "net_spin_μB": 1, "structure_in_HSE06": "One Bi lies on a 7-fold site of Zr, with 7 O at 2.13 to 2.43 Å.", "relaxation_energy_eV": {"HSE06": 0.85, "DD-r²SCAN": 0.89, "HISS": 0.98, "r²SCAN": 0.74}, "phonon_energy_meV": {"HSE06": 54, "DD-r²SCAN": 54, "HISS": 55, "r²SCAN": 52}, "Huang_Rhys_factor": {"HSE06": 14.0, "DD-r²SCAN": 15.0, "HISS": 16.0, "r²SCAN": 12.0}}, {"charge": -1, "net_spin_μB": 0, "structure_in_HSE06": "One Bi lies on a 7-fold site of Zr, with 7 O at 2.18 to 2.50 Å.", "relaxation_energy_eV": {"HSE06": 0.93, "DD-r²SCAN": 0.98, "HISS": 1.07, "r²SCAN": 0.82}, "phonon_energy_meV": {"HSE06": 54, "DD-r²SCAN": 54, "HISS": 55, "r²SCAN": 53}, "Huang_Rhys_factor": {"HSE06": 15.0, "DD-r²SCAN": 16.0, "HISS": 18.0, "r²SCAN": 14.0}}], "electron_capture": {"reaction": "Bi_Zr(0) + e⁻ → Bi_Zr(-1)", "centre": "neutral", "energy_released_eV": {"HSE06": 3.44, "DD-r²SCAN": 3.78, "HISS": 3.81, "r²SCAN": 2.89}, "Marcus's_barrier_eV": {"HSE06": 1.81, "DD-r²SCAN": 2.17, "HISS": 1.9, "r²SCAN": 1.41}, "emitted_light_eV": {"HSE06": 2.5, "DD-r²SCAN": 2.8, "HISS": 2.74, "r²SCAN": 2.06}, "its_width_at_0_K_eV": {"HSE06": 0.59, "DD-r²SCAN": 0.6, "HISS": 0.63, "r²SCAN": 0.55}, "absorbed_light_that_frees_the_carrier_eV": {"HSE06": 4.29, "DD-r²SCAN": 4.67, "HISS": 4.79, "r²SCAN": 3.63}, "doubts_on_the_cross_section": "In HSE06 the capture releases over three times its relaxation energy, where one vibration gives far too little, and other routes usually take over.", "direct_multiphonon_cross_section_at_300_K_cm²": {"HSE06": "under 1e-24", "DD-r²SCAN": "under 1e-24", "HISS": "under 1e-24", "r²SCAN": 5.6e-24}, "in_HSE06": {"coupling_eV_per_u½Å": 0.019, "coupling_taken_at": "Bi_Zr(-1)", "Sommerfeld_factor_at_300_K": 1.0}}, "hole_capture": {"reaction": "Bi_Zr(-1) + h⁺ → Bi_Zr(0)", "centre": "attractive", "energy_released_eV": {"HSE06": 1.85, "DD-r²SCAN": 2.23, "HISS": 2.33, "r²SCAN": 1.27}, "Marcus's_barrier_eV": {"HSE06": 0.26, "DD-r²SCAN": 0.45, "HISS": 0.41, "r²SCAN": 0.07}, "emitted_light_eV": {"HSE06": 1.0, "DD-r²SCAN": 1.34, "HISS": 1.35, "r²SCAN": 0.52}, "its_width_at_0_K_eV": {"HSE06": 0.53, "DD-r²SCAN": 0.54, "HISS": 0.56}, "absorbed_light_that_frees_the_carrier_eV": {"HSE06": 2.79, "DD-r²SCAN": 3.21, "HISS": 3.4, "r²SCAN": 2.09}, "doubts_on_the_cross_section": "An attractive centre often captures much faster through its hydrogen-like states.", "direct_multiphonon_cross_section_at_300_K_cm²": {"HSE06": 4e-19, "DD-r²SCAN": 5.8e-21, "HISS": 1e-20, "r²SCAN": 2.6e-17}, "its_range_among_the_hybrids_in_decades": 1.8, "in_HSE06": {"coupling_eV_per_u½Å": 0.0015, "coupling_taken_at": "Bi_Zr(0)", "Sommerfeld_factor_at_300_K": 13.0, "coefficient_at_300_K_cm³_per_s": 2.5e-12, "cross_section_cm²": {"150 K": 4.2e-19, "450 K": 6.2e-19}, "its_activation_energy_near_300_K_eV": 0.02}}, "agreement_between_methods": {"the_level_lies": {"in the gap's lower half": "HSE06, DD-r²SCAN, HISS and r²SCAN"}, "the_lower_barrier_on_the_curves_is": {"the hole's": "HSE06, DD-r²SCAN, HISS and r²SCAN"}, "the_electron's_capture_is": {"inverted": "HSE06, DD-r²SCAN, HISS and r²SCAN"}, "the_hole's_capture_is": {"inverted": "HSE06, DD-r²SCAN, HISS and r²SCAN"}, "range_of_λ_among_the_hybrids_as_percent_of_its_mean": 14}, "atoms_in_HSE06": {"orbital_that_takes_the_carrier": "By Löwdin's projections at x = 0.5 and one k-point, which can make like atoms differ, it has 28% on Bi1 (mostly s), 11% on O4 (mostly p), 9% on O1 (mostly p), 8% on O2 (mostly p), 7% on O5 (mostly p) and 6% on O3 (mostly p), and 2% on the half of the atoms that is furthest from the defect.", "bonds_and_near_distances_that_change_most_Å_from_0_to_-1": ["O4–Bi1 2.266 → 2.396", "O5–Bi1 2.280 → 2.409", "O6–Bi1 2.352 → 2.452", "O4–Zr1 2.237 → 2.153", "O7–Bi1 2.427 → 2.502", "O3–Bi1 2.199 → 2.256"], "columns": "atom | place at x = 0, in Å from the defect's middle | move to x = 1, in Å | moments at x = 0 and 1, in μB | Bader charges likewise", "nearest_atoms": ["Bi1 | 0.00 0.00 0.00 | 0.02 0.00 -0.01 | 0.22 0.00 | 2.34 2.07", "O1 | 1.79 1.10 0.31 | 0.07 0.01 0.02 | 0.11 0.00 | -1.28 -1.32", "O2 | 1.16 -1.61 -0.79 | 0.02 -0.06 -0.01 | 0.10 0.00 | -1.28 -1.32", "O4 | -0.78 1.52 -1.49 | -0.06 0.08 -0.08 | 0.13 0.00 | -1.32 -1.37", "O5 | -1.66 -1.19 1.01 | -0.07 -0.05 0.07 | 0.09 0.00 | -1.34 -1.38", "O6 | -1.21 1.60 1.24 | -0.07 0.05 0.03 | 0.06 0.00 | -1.35 -1.37", "O7 | -1.23 -1.14 -1.76 | -0.04 -0.04 -0.04 | 0.06 0.00 | -1.36 -1.38", "Zr1 | 0.39 3.03 -2.67 | -0.02 -0.01 0.00 | 0.01 0.00 | 2.73 2.73"]}, "curves_in_HSE06": {"columns": "x | Q in u½Å | the cell's energy in eV above its own minimum, of Bi_Zr(0) | of Bi_Zr(-1). Brackets mark a point that the curve leaves out, as one charge's electrons are changing their state there or before it, and a dash one that wasn't obtained.", "points": ["-1.92 | -2.59 | 2.603 | (5.814)", "-1.43 | -1.93 | 1.410 | 4.067", "-0.96 | -1.29 | 0.612 | 2.620", "-0.48 | -0.65 | 0.149 | 1.479", "0.00 | 0.00 | 0.000 | 0.664", "0.25 | 0.34 | 0.039 | 0.370", "0.50 | 0.68 | 0.152 | 0.163", "0.75 | 1.02 | 0.334 | 0.040", "1.00 | 1.35 | 0.583 | 0.000", "1.47 | 1.98 | 1.206 | 0.135", "1.99 | 2.69 | 2.105 | 0.591", "2.53 | 3.42 | (3.050) | 1.390", "3.11 | 4.22 | – | 2.588"]}, "host_crystal": {"primitive_cell_Å": ["5.1534 0.0000 -0.0098", "0.0000 5.2249 0.0000", "-0.8617 0.0000 5.2606"], "supercell_matrix": [[-1, -2, -1], [1, -2, 1], [-2, 1, 1]], "nearest_image_Å": 12.5, "means_over_directions_in_r²SCAN": {"optical_permittivity": 4.86, "static_permittivity": 20.1, "mean_longitudinal_optical_phonon_meV": 87}, "masses_of_one_band_and_valley_in_HSE06": {"electron": {"density_of_states": 3.1, "harmonic_mean": 1.4}, "hole": {"density_of_states": 3.3, "harmonic_mean": 2.6}}}, "notes_on_the_results": {"notes_with_values_in_HSE06_unless_they_name_another_method": ["Bi_Zr(0) is never the lowest charge (a negative U), by at least 0.13 eV: +1 and -1 are equal at 1.98 eV from the valence band's edge."]}, "run_times": ["HSE06 relaxation and search for lower electronic states in our DFT code, 3 runs (144 atoms): 24 to 30 s each on one H100.", "HSE06 in our DFT code: both charges' relaxations, the points of both curves, and the searches for lower electronic states (144 atoms): 167 s on one H100.", "HSE06 relaxation of the perfect supercell, and band edges in the primitive cell, in our DFT code (144 atoms): 16 s on one H200.", "HSE06 electron–phonon couplings with the band edges in our DFT code (144 atoms): 139 s on one H100.", "DD-r²SCAN in our DFT code: both charges' relaxations, the points of both curves, and the searches for lower electronic states (144 atoms): 204 s on one H100.", "DD-r²SCAN relaxation of the perfect supercell, and band edges in the primitive cell, in our DFT code (144 atoms): 24 s on one H200.", "HISS in our DFT code: both charges' relaxations, the points of both curves, and the searches for lower electronic states (144 atoms): 213 s on one H100.", "HISS relaxation of the perfect supercell, and band edges in the primitive cell, in our DFT code (144 atoms): 33 s on one H200.", "r²SCAN in our DFT code: both charges' relaxations, the points of both curves, and the searches for lower electronic states (144 atoms): 879 s on 32 vCPUs (AMD EPYC 9755).", "r²SCAN relaxation of the perfect supercell, and band edges in the primitive cell, in our DFT code (144 atoms): 12 s on 32 vCPUs (AMD EPYC)."]}